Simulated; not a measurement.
{"material": "amorphous Zn₅₅Sn₂₇In₁₂Ga₆ oxide", "family": "amorphous oxide semiconductors", "design": {"base": "Zn", "second": "In", "second_percent": 12, "third": "Sn", "third_percent": 27, "fourth": "Ga", "fourth_percent": 6}, "nominal_atomic_percent": {"Ga": 2.54, "In": 5.08, "O": 57.63, "Sn": 11.44, "Zn": 23.31}, "method": "One cell of this glass, which learned potentials quenched from the melt and DFT then relaxed. One cell's values scatter about the glass's. Springs kept the hot anions from pairing. So fast a quench leaves more disorder than a real glass has, and the composition may really crystallise or unmix. VASP then calculated the cells in r²SCAN+rVV10 at one k-point, without spin. A cell counts as relaxed if no force is over 0.15 eV/Å. A learned potential proposes how the ions follow a strain or a field, and directions in which it slides are pinned. That can leave one cell's modulus a fifth too high. The moduli are Voigt's averages, an upper bound. Neighbours are counted within 1.32 times the cation's usual distance to its three nearest anions, and their means are over the cations. The mean bond length averages each kind of bond's median. The formation energy is from the elements' crystals and molecules, whose runs had their own cutoff and k-meshes, with no correction. The electrons' responses are plain r²SCAN's. ε∞ is from our DFT code, by perturbation theory on a 3×3×3 mesh, with the cells as VASP had relaxed them. The ions' part of κ is VASP's, with Born charges from a finite field at one k-point. The spectrum is VASP's, of independent electrons on a 3×3×3 mesh, with the empty bands raised by HSE06's shift. Tauc's line is fitted where α is 30,000 to 200,000 per cm, and no gap is given where it ends well below the cells' lowest transitions. The index is at 633 nm, from our DFT code's ε∞, with that spectrum's dispersion.", "check_against_measurements": {"summary": "Against measurements on dense films and bulk glasses of oxides and oxynitrides, this method's mean error, and its root-mean-square error in a change, were: density 1% low and 5% (45 cases); Young's modulus 18% low and 21% (29 cases); index 1% high and 3% (34 cases); dielectric constant κ 3% low and 37% (76 cases); Tauc gap 13% low and 23% (31 cases, and 1 with no value). Over amorphous materials of all sorts, they were 1% high and 2% for 50 bond lengths, and 1% high and 13% for 53 coordination numbers. No formation energy or thermal conductivity was compared. Those cases had ε∞ from VASP's finite field at one k-point, so the index and κ with our DFT code's ε∞ haven't been compared with measurements.", "properties": {"density": {"bar": "met", "least_change_taken_as_resolved": "12%"}, "Young's modulus": {"bar": "missed, with an error in a change of 21% (23% among films), against a bar of 11% and 64% for predicting no change", "least_change_taken_as_resolved": "26%"}, "refractive index": {"bar": "missed, with an error in a change of 4.1% among films, against a bar of 3.5% and 19% for predicting no change", "least_change_taken_as_resolved": "7%"}, "dielectric constant κ": {"bar": "missed, with an error in a change of 37% (45% among films), against a bar of 15% and 90% for predicting no change", "least_change_taken_as_resolved": "57%"}, "mean bond length": {"bar": "missed, with an error in a change of 2.7% among films, against a bar of 2% and 22% for predicting no change", "least_change_taken_as_resolved": "4%"}, "mean coordination number": {"bar": "missed, with an error in a change of 13% (15% among films), against a bar of 10% and 69% for predicting no change", "least_change_taken_as_resolved": "17%"}}}, "atoms_in_the_cell": {"Ga": 2, "In": 4, "O": 56, "Sn": 12, "Zn": 23}, "density_g_per_cm3": 6.128, "youngs_modulus_gpa": 103.201, "mean_coordination": 4.829, "mean_bond_length_angstrom": 2.034, "formation_energy_ev_per_atom": -1.671, "static_dielectric_constant": 15.24, "refractive_index": 2.156, "bulk_modulus_gpa": 103.884, "shear_modulus_gpa": 38.669, "electronic_dielectric_constant": 4.346, "hse06_gap_between_levels_at_gamma_ev": 2.196, "failures": [], "structure_from_the_learned_potential": {"cubic_cell_side_angstrom": 10.656, "positions_angstrom": {"Ga": [[1.089, 0.454, 9.847], [1.337, 6.628, 1.469]], "In": [[3.327, 10.423, 7.1], [3.6, 8.637, 0.016], [8.373, 1.262, 0.058], [5.951, 8.515, 5.45]], "O": [[2.615, 10.487, 3.193], [7.872, 9.264, 5.545], [10.499, 2.436, 0.553], [9.891, 2.992, 3.452], [7.467, 2.234, 1.601], [5.02, 9.683, 1.169], [6.222, 8.451, 7.63], [3.241, 5.662, 4.666], [7.295, 1.924, 4.861], [1.394, 8.074, 3.792], [7.64, 9.757, 10.182], [8.155, 6.443, 7.102], [5.089, 5.74, 7.553], [6.201, 1.267, 9.86], [0.115, 9.135, 6.109], [4.044, 1.838, 7.433], [8.102, 6.971, 9.973], [4.148, 2.99, 10.352], [7.439, 4.844, 3.471], [3.004, 7.343, 1.549], [0.73, 5.605, 2.907], [2.061, 3.078, 2.466], [6.517, 6.939, 1.946], [9.511, 1.224, 6.088], [6.271, 3.343, 7.116], [9.227, 5.028, 1.305], [9.95, 8.261, 8.429], [2.53, 0.238, 0.288], [4.602, 3.353, 4.872], [2.345, 7.286, 9.099], [4.692, 8.506, 3.826], [4.887, 4.638, 1.824], [6.339, 4.811, 9.658], [10.631, 4.911, 8.903], [8.752, 2.319, 8.923], [4.311, 9.958, 8.983], [4.799, 0.037, 5.295], [1.537, 9.995, 8.379], [0.705, 6.413, 6.513], [5.112, 7.28, 9.836], [10.113, 10.521, 10.474], [9.024, 3.948, 6.232], [6.8, 0.706, 7.144], [1.551, 3.501, 5.682], [4.468, 1.516, 2.141], [6.09, 6.455, 5.035], [6.817, 10.263, 3.174], [10.091, 10.643, 3.575], [9.071, 6.803, 4.344], [1.607, 4.936, 0.533], [0.96, 1.799, 8.515], [8.732, 8.345, 1.686], [3.065, 8.355, 6.684], [0.162, 7.3, 0.249], [1.821, 0.565, 5.82], [2.938, 4.362, 8.04]], "Sn": [[9.365, 8.622, 10.392], [5.426, 1.855, 5.873], [0.179, 3.847, 1.938], [4.702, 10.393, 3.112], [6.727, 6.578, 8.573], [4.906, 3.755, 8.642], [8.425, 6.463, 2.479], [1.098, 9.925, 4.405], [8.098, 2.339, 7.082], [8.333, 0.164, 4.432], [6.295, 10.237, 8.754], [1.172, 8.139, 7.621]], "Zn": [[0.278, 0.375, 7.087], [9.593, 5.774, 10.241], [3.186, 7.367, 3.623], [5.612, 5.935, 0.515], [10.472, 3.081, 9.405], [3.209, 4.03, 1.088], [6.829, 8.951, 1.578], [4.899, 5.101, 5.723], [2.826, 3.7, 4.129], [5.718, 2.879, 1.406], [0.305, 6.702, 4.519], [2.387, 1.261, 1.962], [4.454, 0.926, 0.046], [2.229, 2.593, 7.261], [7.988, 3.048, 3.225], [4.059, 7.351, 8.046], [7.87, 5.513, 5.308], [5.635, 5.707, 3.272], [10.462, 2.889, 5.23], [2.245, 5.261, 6.312], [8.986, 8.266, 6.687], [9.818, 5.402, 7.268], [1.849, 5.399, 9.325]]}}, "structure_relaxed_by_dft": {"cubic_cell_side_angstrom": 10.622, "positions_angstrom": {"Ga": [[1.089, 0.442, 9.827], [1.318, 6.619, 1.491]], "In": [[3.32, 10.388, 7.065], [3.566, 8.608, 0.011], [8.354, 1.289, 0.061], [5.927, 8.492, 5.44]], "O": [[2.619, 10.44, 3.201], [7.848, 9.237, 5.512], [10.434, 2.421, 0.541], [9.836, 2.954, 3.432], [7.412, 2.226, 1.596], [4.989, 9.67, 1.144], [6.214, 8.426, 7.61], [3.256, 5.648, 4.662], [7.266, 1.913, 4.837], [1.364, 8.039, 3.724], [7.586, 9.708, 10.178], [8.128, 6.409, 7.098], [5.08, 5.725, 7.54], [6.195, 1.296, 9.794], [0.12, 9.1, 6.075], [4.048, 1.842, 7.423], [8.085, 6.945, 9.953], [4.142, 2.963, 10.352], [7.385, 4.844, 3.449], [3.014, 7.287, 1.538], [0.728, 5.563, 2.924], [2.035, 3.05, 2.461], [6.487, 6.942, 1.927], [9.485, 1.212, 6.06], [6.263, 3.338, 7.089], [9.205, 5.02, 1.305], [9.907, 8.276, 8.401], [2.522, 0.197, 0.305], [4.589, 3.333, 4.854], [2.352, 7.278, 9.072], [4.684, 8.463, 3.802], [4.822, 4.646, 1.855], [6.316, 4.775, 9.647], [10.622, 4.909, 8.858], [8.742, 2.311, 8.878], [4.292, 9.935, 8.945], [4.785, 0.02, 5.289], [1.541, 9.959, 8.351], [0.71, 6.393, 6.5], [5.105, 7.271, 9.812], [10.064, 10.492, 10.43], [8.995, 3.937, 6.181], [6.788, 0.695, 7.11], [1.553, 3.501, 5.653], [4.449, 1.519, 2.167], [6.084, 6.449, 5.037], [6.799, 10.226, 3.143], [10.072, 10.62, 3.535], [9.036, 6.792, 4.336], [1.567, 4.914, 0.535], [0.981, 1.793, 8.494], [8.73, 8.324, 1.697], [3.043, 8.322, 6.63], [0.181, 7.296, 0.229], [1.813, 0.576, 5.801], [2.944, 4.338, 8.032]], "Sn": [[9.331, 8.597, 10.368], [5.414, 1.844, 5.851], [0.167, 3.823, 1.934], [4.694, 10.352, 3.098], [6.705, 6.548, 8.563], [4.899, 3.7, 8.63], [8.388, 6.449, 2.472], [1.091, 9.885, 4.386], [8.08, 2.331, 7.044], [8.314, 0.162, 4.394], [6.277, 10.206, 8.726], [1.162, 8.113, 7.597]], "Zn": [[0.272, 0.376, 7.08], [9.576, 5.744, 10.199], [3.166, 7.337, 3.619], [5.556, 5.911, 0.526], [10.462, 3.087, 9.359], [3.171, 4.015, 1.078], [6.81, 8.929, 1.533], [4.924, 5.068, 5.72], [2.833, 3.705, 4.092], [5.669, 2.903, 1.43], [0.303, 6.668, 4.519], [2.379, 1.245, 1.966], [4.472, 0.899, 0.072], [2.228, 2.578, 7.215], [7.926, 3.048, 3.221], [4.053, 7.334, 8.003], [7.848, 5.49, 5.292], [5.582, 5.755, 3.27], [10.448, 2.864, 5.194], [2.252, 5.242, 6.303], [8.929, 8.244, 6.682], [9.788, 5.373, 7.228], [1.872, 5.39, 9.305]]}}, "run_times": ["r²SCAN response to a field in our DFT code, 4 runs (97 to 104 atoms): 28 to 37 s each on one H100."]}